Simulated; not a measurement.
{"formula": "AgMg2AlTe4", "space_group": "I-42m", "property": "Seebeck coefficient against doping and temperature", "of": {"carriers": "electrons"}, "method": {"name": "Boltzmann equation at a constant relaxation time, on r²SCAN's bands with spin–orbit coupling and without rVV10", "program": "The DFT code and BoltzTraP2 26.3.1"}, "notes": ["BoltzTraP2 interpolated the bands from 120 k-points that symmetry leaves distinct, and misses further points near the edges by about 3 meV.", "Each mass is that of one parabolic band with as many electrons and the same conductivity or Seebeck coefficient.", "The values without an axis are for grains of all orientations side by side.", "While one sign of carrier conducts, the coefficient depends on how the relaxation time changes with energy, and not on its length. The second set of values has scattering in proportion to the density of states, which in doped crystals missed measurements by more, nearly always falling short, and sometimes had the wrong sign.", "Doping only moves the Fermi level in the static crystal's bands, which is crude at 10²¹ per cm³. Phonon drag and polarons are left out, and whether the crystal can be so doped or so heated isn't calculated.", "The remaining notes are on the crystal's structure and ground state.", "r²SCAN+rVV10 puts Cu's and Ag's filled d levels too high, so such a compound's gap is typically 0.6 to 1.1 eV too narrow, and can close.", "With spin–orbit coupling a gap in r²SCAN+rVV10 is usually too narrow, so it needn't be nearer the real one than the gap without."], "caution": "Some of these results are doubtful; see the notes after them.", "structure": {"cell": {"a": 6.402, "c": 12.414}, "sites": [["Ag", "2a", 0, 0, 0], ["Mg", "4d", 0, 0.5, 0.25], ["Al", "2b", 0, 0, 0.5], ["Te", "8i", 0.2378, 0.2378, 0.3794]], "relaxed_in": "r²SCAN+rVV10", "starting_structure": "a calculated one from the Alexandria database"}, "values": {"net_doping_per_cm3": [1e+18, 1e+19, 1e+20, 1e+21], "seebeck_coefficient_microvolt_per_K": {"300 K": [-275, -108, -55, null], "600 K": [-376, -195, -120, -92], "900 K": [-484, -300, -188, -118]}, "seebeck_coefficient_with_scattering_by_density_of_states_microvolt_per_K": {"300 K": [-222, -67, 39, null], "600 K": [-307, -124, 15, 23], "900 K": [-373, -182, -25, 35]}, "seebeck_coefficient_by_axis_microvolt_per_K": {"a": {"300 K": [-275, -108, -57, null], "600 K": [-377, -197, -125, -99], "900 K": [-490, -306, -196, -127]}, "c": {"300 K": [-275, -108, -50, null], "600 K": [-374, -192, -108, -70], "900 K": [-472, -286, -166, -91]}}, "conductivity_over_relaxation_time_1e18_per_ohm_m_s": {"300 K": [0.15, 1.4, 8.8, null], "600 K": [0.13, 1.2, 8.1, 45], "900 K": [0.099, 0.94, 6.9, 41]}, "conductivity_over_relaxation_time_by_axis_1e18_per_ohm_m_s": {"a": {"300 K": [0.15, 1.4, 9.2, null], "600 K": [0.13, 1.2, 8.5, 51], "900 K": [0.1, 0.98, 7.4, 47]}, "c": {"300 K": [0.14, 1.3, 8.0, null], "600 K": [0.12, 1.1, 7.2, 34], "900 K": [0.09, 0.85, 5.9, 29]}}, "fermi_level_above_the_conduction_band_bottom_eV": {"300 K": [-0.01, 0.08, 0.31, null], "600 K": [-0.09, 0.05, 0.26, 0.49], "900 K": [-0.21, -0.02, 0.2, 0.46]}, "conductivity_mass_in_electron_masses": {"300 K": [0.19, 0.21, 0.32, null], "600 K": [0.22, 0.23, 0.35, 0.62], "900 K": [0.29, 0.3, 0.41, 0.69]}, "seebeck_mass_in_electron_masses": {"300 K": [0.18, 0.18, 0.4, null], "600 K": [0.2, 0.21, 0.49, 1.6], "900 K": [0.31, 0.34, 0.62, 1.5]}, "highest_power_factor_over_relaxation_time_1e10_W_per_m_K2_s": {"300 K": 13, "600 K": 38, "900 K": 58}, "doping_at_that_power_factor_per_cm3": {"300 K": 9e+20, "600 K": 1e+21, "900 K": 9e+20}, "seebeck_coefficient_at_that_power_factor_microvolt_per_K": {"300 K": -55, "600 K": -92, "900 K": -122}, "with_a_coefficient_of_at_least_100_microvolt_per_K": {"highest_power_factor_over_relaxation_time_1e10_W_per_m_K2_s": {"300 K": 1.6, "600 K": 37}, "doping_at_that_power_factor_per_cm3": {"300 K": 6e+18, "600 K": 8e+20}, "seebeck_coefficient_at_that_power_factor_microvolt_per_K": {"300 K": -136, "600 K": -100}}, "gap_of_these_bands_eV": 2.17}, "ground_state": {"method": "r²SCAN+rVV10", "program": "dft", "energy_above_hull_meV_per_atom": 6, "magnetic_order": "none"}, "notes_on_the_results": {"notes": ["The bands have a gap of 2.17 eV, against a gap of 2.35 eV without spin–orbit coupling.", "Within 0.3 eV of their bottom, the conduction bands have minima at Γ (one valley).", "A null Seebeck coefficient at one doping is where the Fermi level would lie over 0.5 eV beyond the gap, which wasn't calculated.", "The highest power factor is sought among the dopings of 10¹⁷ to 10²¹ per cm³ that give the coefficient the carriers' own sign, and leave the Fermi level within 0.5 eV of the gap. At 300 and 600 K it is still rising at one of those limits. At 300 and 600 K its coefficient is under 100 μV/K in size, so the carriers' own conduction of heat would leave a poor thermoelectric."], "on_the_method": {"known_error": "In our only tests with gaps over 1 eV in r²SCAN, on three oxides and TiCoSb, whose gaps reach 2.2 eV, it fell short of all 14 measured coefficients, typically by a third."}}, "run_times": {"this_property": ["r²SCAN single point, 2 runs (8 atoms): 10 s (36 k-points) and 26 s (147 k-points) on 4 vCPUs.", "r²SCAN single point with band energies, 2 runs (8 atoms, 36 k-points): 8 s (bands at 3 k-points) and 17 s (bands at 39 k-points) on 4 vCPUs (Intel Xeon 6975P-C).", "r²SCAN+SOC single point with band energies, 3 runs (8 atoms, 36 k-points): from 14 s (bands at 20 k-points) to 38 s (bands at 84 k-points) on 16 vCPUs (AMD EPYC), summing to 73 s.", "r²SCAN+SOC single point with band energies (8 atoms, 36 k-points, bands at 7 k-points): 28 s on 4 vCPUs (AMD EPYC).", "BoltzTraP2, band interpolation and Boltzmann transport (8 atoms, 16 bands, 120 irreducible k-points): 7 s on 4 vCPUs (AMD EPYC).", "BoltzTraP2, band interpolation and search for valleys (8 atoms, 16 bands, 120 irreducible k-points): 7 s on 4 vCPUs (AMD EPYC).", "Together these used 26 vCPU-minutes."]}}